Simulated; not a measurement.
{"formula": "Sc5Pd4Si6", "space_group": "Immm", "property": "phonon spectrum", "method": {"name": "harmonic phonons by finite displacements in r²SCAN", "program": "The DFT code for the forces and phonopy 4.13 for the interpolation, with our own scripts for the force constants and sums", "known_error": "In our tests on crystals that r²SCAN makes metals without moments, the entropy at 298 K was typically 2% from the measured one and at worst 13% too low (13 crystals), the highest optical frequency at Γ, without any longitudinal shift, typically 4% and at worst 14% (14), and the zone's boundary wasn't tested."}, "notes": ["The force constants are from frozen waves at 5 distinct wavevectors, on a superlattice that is at least 7 Å across.", "The electrons are smeared by 0.15 eV, which weakens any anomaly that comes from the Fermi surface.", "On a superlattice under 10 Å across the displacements may be off by 5% or more, since it has few of the long waves on which they rest.", "The sums over the modes are given whether or not the crystal survives to each temperature, and leave out anharmonicity, thermal expansion and the electrons' part.", "The k-points can move a metal's low modes far: in our tests a denser mesh raised one by half in one metal, and made a large imaginary one real in another.", "An instability that the Fermi surface causes between the calculated wavevectors could be missed, as could a weak one to a uniform strain.", "The Debye temperature is that of a Debye spectrum with the same mean frequency, and can lie far from the usual one, which rests on the sound waves.", "The dispersion's lines are in the reciprocal axes of the conventional cell, and run from Γ up to the wave that doubles the primitive cell. A point with * is interpolated, which is least sure for the lowest branches, and can make a real mode imaginary. On a superlattice under 10 Å across, a low mode with * can be off by half or more, as one was in our test of HfVGe.", "Wavevectors q are in the reciprocal axes of the conventional cell."], "structure": {"cell": {"a": 3.983, "b": 9.465, "c": 13.208}, "sites": [["Sc", "2a", 0, 0, 0], ["Sc", "4h", 0, 0.1714, 0.5], ["Sc", "4i", 0, 0, 0.2725], ["Pd", "8l", 0, 0.2674, 0.1687], ["Si", "4j", 0.5, 0, 0.4114], ["Si", "8l", 0, 0.3761, 0.3532]], "relaxed_in": "r²SCAN", "starting_structure": "a measured one from the Crystallography Open Database"}, "values": {"has_imaginary_modes": false, "highest_frequency_cm-1": 471, "optical_frequencies_at_gamma_cm-1": [97, 101, 120, 121, 130, 131, 132, 134, 134, 136, 136, 147, 163, 165, 181, 188, 189, 190, 204, 205, 205, 215, 239, 241, 254, 254, 261, 287, 292, 304, 315, 316, 327, 330, 333, 338, 341, 346, 372, 434, 442, 466], "frequencies_at_zone_boundary_cm-1": {"q = (0, 1/2, 1/2)": [66, 72, 77, 80, 105, 119, 122, 124, 124, 126, 132, 135, 138, 143, 146, 154, 171, 181, 184, 190, 190, 198, 205, 215, 218, 225, 237, 248, 251, 270, 273, 297, 313, 318, 319, 329, 330, 332, 339, 343, 347, 364, 437, 438, 466], "q = (0, 0, 1)": [68, 73, 92, 97, 107, 107, 108, 120, 124, 132, 133, 134, 139, 146, 154, 157, 179, 182, 189, 195, 195, 195, 198, 204, 207, 219, 234, 240, 268, 272, 280, 296, 309, 315, 316, 326, 331, 332, 334, 346, 348, 371, 435, 439, 468], "q = (1/2, 1/2, 0)": [105, 108, 109, 114, 117, 124, 132, 138, 140, 142, 142, 149, 152, 158, 166, 167, 180, 182, 183, 183, 197, 198, 214, 215, 220, 223, 226, 238, 244, 259, 279, 302, 311, 335, 336, 339, 350, 351, 358, 363, 369, 372, 427, 432, 471], "q = (1/2, 0, 1/2)": [107, 109, 114, 115, 118, 126, 129, 132, 135, 139, 142, 145, 152, 163, 166, 174, 176, 182, 183, 197, 197, 202, 209, 212, 214, 227, 230, 230, 244, 263, 270, 311, 315, 327, 336, 340, 352, 352, 353, 361, 370, 370, 429, 432, 471]}, "dispersion_cm-1": {"(ζ, 0, 0)": {"ζ = 0": [0, 0, 0, 97, 101, 120, 121, 130, 131, 132, 134, 134, 136, 136, 147, 163, 165, 181, 188, 189, 190, 204, 205, 205, 215, 239, 241, 254, 255, 261, 287, 292, 304, 315, 316, 327, 330, 333, 338, 341, 346, 372, 434, 442, 466], "ζ = 1/2*": [107, 109, 113, 115, 119, 127, 131, 131, 135, 135, 144, 145, 152, 163, 167, 169, 180, 182, 183, 198, 201, 202, 210, 212, 213, 216, 227, 244, 244, 252, 278, 311, 315, 327, 337, 338, 352, 352, 356, 358, 370, 370, 428, 433, 471], "ζ = 1": [68, 73, 92, 97, 107, 107, 108, 120, 124, 132, 133, 134, 139, 146, 154, 157, 179, 182, 189, 195, 195, 195, 198, 204, 207, 219, 234, 240, 268, 272, 280, 296, 309, 315, 316, 326, 331, 332, 334, 346, 348, 371, 435, 439, 468]}, "(0, ζ, 0)": {"ζ = 0": [0, 0, 0, 97, 101, 120, 121, 130, 131, 132, 134, 134, 136, 136, 147, 163, 165, 181, 188, 189, 190, 204, 205, 205, 215, 239, 241, 254, 255, 261, 287, 292, 304, 315, 316, 327, 330, 333, 338, 341, 346, 372, 434, 442, 466], "ζ = 1/2*": [65, 65, 86, 90, 100, 109, 117, 123, 127, 128, 131, 136, 139, 144, 149, 151, 175, 179, 184, 189, 190, 204, 204, 217, 219, 226, 234, 248, 253, 257, 282, 295, 315, 318, 320, 329, 330, 332, 337, 344, 347, 364, 437, 438, 466], "ζ = 1": [68, 73, 92, 97, 107, 107, 108, 120, 124, 132, 133, 134, 139, 146, 154, 157, 179, 182, 189, 195, 195, 195, 198, 204, 207, 219, 234, 240, 268, 272, 280, 296, 309, 315, 316, 326, 331, 332, 334, 346, 348, 371, 435, 439, 468]}, "(0, 0, ζ)": {"ζ = 0": [0, 0, 0, 97, 101, 120, 121, 130, 131, 132, 134, 134, 136, 136, 147, 163, 165, 181, 188, 189, 190, 204, 205, 205, 215, 239, 241, 254, 255, 261, 287, 292, 304, 315, 316, 327, 330, 333, 338, 341, 346, 372, 434, 442, 466], "ζ = 1/2*": [44, 47, 71, 93, 99, 114, 120, 128, 129, 131, 132, 137, 138, 141, 148, 161, 169, 178, 187, 191, 195, 198, 203, 205, 216, 227, 236, 247, 265, 268, 282, 296, 306, 312, 316, 326, 331, 334, 336, 343, 347, 371, 434, 441, 467], "ζ = 1": [68, 73, 92, 97, 107, 107, 108, 120, 124, 132, 133, 134, 139, 146, 154, 157, 179, 182, 189, 195, 195, 195, 198, 204, 207, 219, 234, 240, 268, 272, 280, 296, 309, 315, 316, 326, 331, 332, 334, 346, 348, 371, 435, 439, 468]}}, "density_of_states": {"bin_width_cm-1": 25, "percent_of_modes": [0, 0, 1, 4, 10, 15, 7, 11, 8, 7, 4, 2, 7, 10, 7, 0, 0, 4, 2]}, "mean_frequency_cm-1": 229, "mean_frequency_by_element_cm-1": {"Sc": 206, "Pd": 139, "Si": 309}, "debye_temperature_of_the_mean_frequency_K": 440, "widest_gap_cm-1": 55, "branch_groups": [{"branches": 42, "range_cm-1": [0, 372], "kinetic_energy_percent": {"Si": 36, "Sc": 35, "Pd": 29}}, {"branches": 2, "range_cm-1": [427, 442], "kinetic_energy_percent": {"Si": 96}}, {"branches": 1, "range_cm-1": [466, 471], "kinetic_energy_percent": {"Si": 96}}], "zero_point_energy_meV_per_atom": 42.6, "vibrational_free_energy_meV_per_atom": {"50 K": 42, "100 K": 40, "200 K": 27, "298 K": 4, "600 K": -107, "1000 K": -313}, "vibrational_entropy_J_per_K_mol_atoms": {"50 K": 1.5, "100 K": 6.9, "200 K": 18.1, "298 K": 26.5, "600 K": 42.9, "1000 K": 55.4}, "isochoric_heat_capacity_J_per_K_mol_atoms": {"50 K": 4.2, "100 K": 12.0, "200 K": 19.6, "298 K": 22.2, "600 K": 24.2, "1000 K": 24.7}, "isochoric_specific_heat_at_298_K_J_per_g_K": 0.407, "mean_on_site_force_constant_N_per_m": {"Sc": 123, "Pd": 139, "Si": 172}, "rms_displacement_along_one_axis_at_298_K_Å": {"Sc": 0.075, "Pd": 0.071, "Si": 0.072}, "rms_displacement_along_one_axis_at_0_K_Å": {"Sc": 0.045, "Pd": 0.036, "Si": 0.047}, "rms_displacement_by_axis_at_298_K_Å": {"Sc": {"a": 0.078, "b": 0.075, "c": 0.072}, "Pd": {"a": 0.069, "b": 0.068, "c": 0.076}, "Si": {"a": 0.07, "b": 0.068, "c": 0.077}}}, "ground_state": {"method": "r²SCAN", "program": "dft", "energy_above_hull_meV_per_atom": 0, "magnetic_order": "none"}, "notes_on_the_results": {"notes": ["The zone's boundary is listed only where a wave doubles the cell. The softest mode there has 62% of its kinetic energy on Pd, 22% on Sc and 16% on Si, and moves the atoms mostly along c. Pd moves furthest."]}, "run_times": {"this_property": ["r²SCAN single point (15 atoms, 192 k-points): 43 s on 4 vCPUs (Intel Xeon).", "r²SCAN single point, 69 runs: from 25 s (15 atoms, 192 k-points) to 3.2 min (30 atoms, 96 k-points) on 16 vCPUs, summing to 77 min.", "phonopy, phonon spectrum and thermal properties from given force constants (15 atoms): 2 s on 4 vCPUs (AMD EPYC).", "phonopy, phonon density of states from given force constants (15 atoms): 2 s on 4 vCPUs (AMD EPYC).", "phonopy, phonon dispersion from given force constants (15 atoms): 2 s on 4 vCPUs (AMD EPYC).", "Together these used 21 vCPU-hours."]}}